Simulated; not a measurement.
{"formula": "C15H10F3NO2", "space_group": "P2_1", "property": "Bader charges", "method": {"name": "r²SCAN+rVV10, with Bader's analysis of the density", "program": "our DFT code", "known_error": "In our tests on over 100 crystals, our DFT code's and VASP's mean charges of an element differed by 0.01 e in the median, and by about 0.3 e at most, in perchlorates, where our DFT code's match a calculation with all the electrons."}, "notes": ["Sites are numbered by element in the order of the structure's list, and are given only where an element's atoms differ by 0.05 e or more.", "A Bader charge is not an oxidation state: in a salt it's usually smaller, and in an alloy it also counts how the atoms share the space.", "Our own script averages the atoms' charges, and gives any maximum of the density on a bond between two like atoms of a non-metal or metalloid to those atoms.", "The remaining notes are on the crystal's structure and ground state.", "In a crystal of molecules, the gap in r²SCAN+rVV10 was typically 35 to 45% narrower than by G₀W₀ in our tests."], "structure": {"cell": {"a": 8.556, "b": 5.58, "c": 12.506, "beta": 99.79}, "sites": [["C", "2a", 0.017, 0, 0.0975], ["C", "2a", 0.0315, 0.5358, 0.2819], ["C", "2a", 0.0289, 0.6865, 0.8398], ["C", "2a", 0.0839, 0.3426, 0.2184], ["C", "2a", 0.071, 0.4021, 0.5946], ["C", "2a", 0.0874, 0.8897, 0.3939], ["C", "2a", 0.1381, 0.7039, 0.3358], ["C", "2a", 0.1322, 0.0607, 0.7131], ["C", "2a", 0.1753, 0.9664, 0.0923], ["C", "2a", 0.1821, 0.2378, 0.6449], ["C", "2a", 0.1977, 0.7187, 0.8396], ["C", "2a", 0.2443, 0.3022, 0.2129], ["C", "2a", 0.2892, 0.1185, 0.1504], ["C", "2a", 0.3453, 0.2531, 0.6139], ["C", "2a", 0.4515, 0.0722, 0.8901], ["H", "2a", 0.0742, 0.3848, 0.9463], ["H", "2a", 0.109, 0.5402, 0.5439], ["H", "2a", 0.1708, 1.0226, 0.4317], ["H", "2a", 0.211, 0.821, 0.0443], ["H", "2a", 0.2626, 0.6912, 0.3303], ["H", "2a", 0.3363, 0.4119, 0.2589], ["H", "2a", 0.3805, 0.2315, 0.8977], ["H", "2a", 0.4141, 0.0939, 0.1473], ["H", "2a", 0.4499, 0.947, 0.9566], ["H", "2a", 0.4267, 0.6216, 0.1135], ["O", "2a", 0.3027, 0.5985, 0.8935], ["O", "2a", 0.3962, 0.9552, 0.7874], ["N", "2a", 0.2366, 0.9072, 0.777], ["F", "2a", 0.3409, 0.3913, 0.5246], ["F", "2a", 0.3997, 0.0384, 0.5874], ["F", "2a", 0.4573, 0.3529, 0.6898]], "relaxed_in": "r²SCAN+rVV10", "starting_structure": "a measured one from the Crystallography Open Database"}, "values": {"mean_charges_e": {"C": 0.26, "H": 0.08, "O": -0.96, "N": -0.76, "F": -0.67}, "charges_of_unlike_sites_e": {"C1": -0.03, "C2": 0.01, "C3": -0.03, "C4": -0.01, "C5": -0.03, "C6": 0.0, "C7": -0.01, "C8": 0.42, "C9": -0.04, "C10": 0.01, "C11": 1.43, "C12": -0.03, "C13": -0.03, "C14": 1.86, "C15": 0.38, "H1": 0.09, "H2": 0.1, "H3": 0.07, "H4": 0.06, "H5": 0.08, "H6": 0.07, "H7": 0.1, "H8": 0.11, "H9": 0.06, "H10": 0.06, "O1": -1.22, "O2": -0.69}, "mean_basin_volumes_Å3": {"C": 9.6, "H": 5.9, "O": 13.7, "N": 10.7, "F": 14.9}}, "ground_state": {"method": "r²SCAN+rVV10", "program": "our DFT code", "energy_above_hull_meV_per_atom": 326, "magnetic_order": "none"}, "notes_on_the_results": {"notes": ["The basins leave out 3% of the cell, where the density is under 0.001 electrons per bohr³."]}, "run_times": {"this_property": ["Our DFT code, r²SCAN+rVV10 single point with Bader charges (62 atoms, 72 k-points): 54 s on 16 vCPUs (Intel Xeon)."]}}